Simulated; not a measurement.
{"formula": "Ni7GaSb2", "space_group": "I4/mmm", "property": "Mössbauer parameters", "of": {"nucleus": "121Sb"}, "method": {"name": "r²SCAN", "program": "dft", "known_error": "In our tests its isomer shifts missed 16 measured ones by 0.5 mm/s on average, and its quadrupole couplings missed 83 measured ones of various elements, three of them Sb's, by 10% in the median."}, "notes": ["The parameters are for atoms at rest. Velocities are for the γ ray of 37.13 keV. The coupling is eQVzz, for the ground level's tabulated quadrupole moment Q of −543 mb (Stone, IAEA, INDC(NDS)-0833, 2021).", "The isomer shift is against InSb, from the density at the nucleus by a straight line that is fitted to the measured shifts of 16 sites. In our tests that line put InSb itself at +0.47 mm/s, and not at zero. How well it ranks similar crystals hasn't been tested.", "Spin–orbit coupling is left out, which can move the gradients at and beside Sb. In our tests it moved some heavy elements' by next to nothing, and Bi's in Bi₂Se₃ by over half."], "structure": {"cell": {"a": 3.602, "c": 21.133}, "sites": [["Ni", "2a", 0, 0, 0], ["Ni", "4d", 0, 0.5, 0.25], ["Ni", "8g", 0, 0.5, 0.0804], ["Ga", "2b", 0, 0, 0.5], ["Sb", "4e", 0, 0, 0.1652]], "relaxed_in": "r²SCAN", "starting_structure": "a calculated one from the Alexandria database"}, "values": {"sites": {"Sb": {"isomer_shift_mm_per_s": 2.06, "quadrupole_coupling_mm_per_s": 4.73, "Vzz_1e21_V_per_m2": -10.8, "asymmetry": 0, "Vzz_axis": "along c"}}}, "ground_state": {"method": "r²SCAN", "program": "dft", "energy_above_hull_meV_per_atom": 79, "magnetic_order": "none"}, "notes_on_the_results": {"notes": ["By Löwdin's projections, Sb's valence shell holds 1.63 s and 3.66 p electrons, of which the p orbital along the axis of Vzz holds 1.29 electrons, and the two across it 1.18 each on average. These counts move charge from anions to cations, so they compare only between sites with like neighbours, and to about 0.03 electron. In our tests an imbalance of under 0.2 electron followed the gradient poorly. In a few test crystals an s electron was worth about −19 mm/s of shift, and a p electron +1."]}, "run_times": {"this_property": ["r²SCAN single point with electric field gradients (10 atoms, 3,125 k-points): 48 s on 16 vCPUs (Intel Xeon).", "r²SCAN single point with electric field gradients (10 atoms, 1,323 k-points): 64 s on 4 vCPUs (Intel Xeon).", "r²SCAN single point (10 atoms, 675 k-points): 49 s on 4 vCPUs (Intel Xeon).", "Together these used 20 vCPU-minutes."]}}